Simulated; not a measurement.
{"formula": "ScZr2Ru", "space_group": "Imm2", "property": "optical response and colour of a metal", "method": {"name": "r²SCAN", "program": "dft", "known_error": "In our tests on 21 metals, its reflectance near 633 nm missed the measured one by 4 percentage points in the median, but by 19 to 28 in copper, TiN and AuAl₂, and in an earlier test by 38 in VN."}, "notes": ["The spectrum is that of independent particles, without local fields or spin–orbit coupling. The free electrons' damping isn't calculated, but taken as 0.1 eV. The transitions between bands are smeared by 0.1 eV, and their lifetimes, which would smooth peaks and dips, are left out.", "A reflectance is a flat surface's at normal incidence, and the colour is that of its mirror reflection in daylight. They and ε are means over polarisations. The film is free-standing and has that mean ε, and the sunlight is AM1.5G. The sphere is far smaller than the wavelength, and a value for a range is a mean over photon energy. The dip is the lowest clear local minimum from 390 to 750 nm, and its place is only rough.", "The lowest plasmon is taken as the first energy at which ε₁ rises through zero with an ε₂ under 2, or under 5 if that zero is sharp. The strongest peak of energy loss can lie far higher. Over 8 eV ε₁ often grazes zero, so the plasmon can be many eV wide, and another zero could have counted. Its energy hasn't been tested against measurement."], "values": {"unscreened_plasma_energy_of_free_electrons_eV": 3.67, "least_unscreened_plasma_energy_over_polarisations_eV": 3.46, "polarisation_of_plasmon_and_onset": "along b", "lowest_plasmon_eV": 9.45, "interband_onset_eV": null, "reflectance_percent": {"450 nm": 51, "550 nm": 55, "633 nm": 56, "650 nm": 56}, "permittivity_at_633_nm": {"ε1": 2.4, "ε2": 26}, "dip_in_reflectance": {"wavelength_nm": 390, "reflectance_percent": 47}, "interband_ε2": {"0.5 eV": 48, "0.75 eV": 54, "1 eV": 32, "1.25 eV": 27, "1.5 eV": 27, "2 eV": 25, "3 eV": 15, "5 eV": 10}, "colour_CIELAB": {"L*": 79, "a*": 0, "b*": 4, "C*": 4}, "sunlight_absorbed_by_an_opaque_piece_percent": 43, "daylight_through_a_10_nm_film_percent": 20, "width_of_hyperbolic_range_eV": 0.0, "absorption_of_a_small_sphere_in_water_um2_per_um3": {"400 to 700 nm": 13, "700 to 1350 nm": 4.7}, "mean_interband_ε2_from_800_to_2500_nm": 37}, "structure": {"cell": {"a": 3.324, "b": 4.861, "c": 9.993}, "sites": [["Sc", "2a", 0, 0, 0], ["Zr", "2a", 0, 0, 0.4261], ["Zr", "2b", 0, 0.5, 0.2118], ["Ru", "2b", 0, 0.5, 0.7154]], "relaxed_in": "r²SCAN", "starting_structure": "a calculated one from the Alexandria database"}, "ground_state": {"method": "r²SCAN", "program": "dft", "energy_above_hull_meV_per_atom": 37, "magnetic_order": "none"}, "notes_on_the_results": {"notes": ["The free electrons' plasma energy is 3.67 eV (3.7 along a, 3.9 along b and 3.5 along c). The plasmon is given for light polarised along b, where the crystal conducts best. That polarisation's ε₁ first rises through zero at 0.56 eV, but with an ε₂ of 47 that is too damped to count as a plasmon. The lowest zero that is sharp, or has little loss, is the plasmon at 9.45 eV.", "Up to 8 eV, the mean ε₂ of the transitions between bands has a local peak of 55 at 0.7 eV. For light polarised along b, the ε₂ of the transitions between bands is already over 1 at 0.3 eV, the lowest energy that is looked at, so no onset is given. A clear window, in which it stays under 1 just above the plasmon, is looked for only where the plasmon lies under 5 eV.", "At 633 nm, depending on the polarisation, it reflects 54% along a, 59% along b and 55% along c, a contrast of 5 points.", "The absorption of a small sphere of it in water has no strong, clear peak between 0.5 and 5 eV, but rises to 50 μm² per μm³ by 5 eV. The sphere's plasmon needs ε₁ near −3.5 and a small ε₂.", "From 2.03 eV to 3.17 eV, ε₁ is negative for one polarisation and positive for another, and that is the widest of several such stretches. But to count as hyperbolic it has to be larger in size than ε₂ in both, and no such range is 0.05 eV wide. Within that stretch it comes nearest at 2.40 eV, where ε is 1.7 + 20i along a, −5.1 + 18i along b and 3.4 + 19i along c."]}, "run_times": {"this_property": ["r²SCAN single point with independent-particle optics (4 atoms, 960 k-points, 480-point k-mesh for the optics, 70 bands, k·p interpolation between the k-points): 37 s on 4 vCPUs (AMD EPYC)."]}}